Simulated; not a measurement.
{"series": "Selective deposition: Ni(dmap)₂ [bis(1-dimethylamino-2-propoxo)nickel] on each surface", "what_changes": "the surface", "about": "These values are gathered from the members' own records, and the series may have further members that aren't given here. A pair of members is compared in the methods that have both. The methods disagree on it if two put it in opposite orders, each by more than any stated margin, and it's otherwise too close to tell if one is within that margin. Signs are counted likewise. A percentage is null where the mean size is within the margin. Agreement between methods doesn't show that they're right.", "quantities": [{"quantity": "the whole molecule's adsorption energy, in eV", "methods_and_checks": ["Plane-wave PAW DFT on slabs in the DFT code. Learned potentials proposed the structures, r²SCAN+rVV10 converged them, and any other method is a single point on those. Energies have no zero-point terms. The fastest of the searched reactions is taken for each member, by transition-state theory at 250 °C and 10 Pa, so its sort can change along the series. No rate can exceed the gas's collisions with a site. A star marks what is bound to the surface, and an amorphous face is one small patch, whose sites may not be typical. A product can fall back until its by-product leaves, or until a further step uses it up, which is assumed to take a second. An H atom that splits off an arriving molecule on a metal is assumed not to return. This method's transition states missed our check against measurements: r²SCAN+rVV10 put 18 of 19, mostly of small molecules on silicon and metals, lower against the gas than experiments do, and was off by 0.38 eV on average (76% of their mean size, or 3.7 decades in a rate at 250 °C), and rev-vdW-DF2 by 0.30 eV (59%). A second check judged r²SCAN+rVV10's mean errors by pass marks that we fixed beforehand. Its measurements are mostly of small molecules, and its desorptions mostly of weakly bound ones, near 200 K. The 55 free-energy barriers to desorption from metals were 22% off, mostly too high, which passes, but is no better than guessing one value for all (rev-vdW-DF2 was 30% off, mostly too low, and misses). Without Au and Ag r²SCAN+rVV10's error is 32%, which would miss. The 31 on bare oxides and graphite were 18% off, which passes (rev-vdW-DF2 was 29% off, and misses). The 20 prefactors of desorption were 1.5 decades off, mostly too high, which only just passes, but is no better than guessing one value for all. The 16 free-energy barriers to a first reaction on metals were 26% off, mostly too low, which misses (rev-vdW-DF2 was 26% off, mostly too low, and misses). The 14 free-energy barriers to a layer's decomposition on metals were 51% off, mostly too high, which misses, and is no better than guessing one value for all (rev-vdW-DF2 was 50% off, and misses). The worst was four times too high, in a perfect layer that left its fragments no free site, and 3 more layers gave no value. The 10 chances that a precursor reacts at a collision were 4.2 decades off, too high in 8, which misses, and is no better than guessing one value for all (rev-vdW-DF2 was 4.0 decades off, too high in 8, and misses). About half of those references are our estimates from the dose that saturates a face, whereas the calculation is for its best site. The 12 chances that H₂ or CH₄ reacts at a collision with a metal were 1.6 decades off, too high in 12, which passes (rev-vdW-DF2 was 1.0 decades off, too high in 10, and passes). The 43 full layers' densities were 27% off, which misses. On metals the outcome was right for 42 of 43 molecules that react on heating, and 18 of 27 that leave whole, which misses. Another 5 of its slowest cases hadn't ended. No rate was checked for a precursor of Mo, Ru or Hf, on a native oxide, or for any precursor on a layer. These are calculated steps on ideal slabs, and no forecast of whether or where a film grows, even where the methods agree. A rule that we built on such steps called 22 of 50 published cases of selective deposition rightly (44%), where always saying “no selectivity” gets 25."], "members": [{"member": "Si(100)-(2×1), with one H on each dimer atom", "note": "Its cell is the wider one. Our H-terminated Si(100) is taken to keep all its H, but a dimer's loss of H₂ costs only 2.2 eV on average in r²SCAN+rVV10. So a hot face has some bare dimers, whose reactions are left out, and can outweigh those that are given.", "r²SCAN+rVV10": -0.65, "rev-vdW-DF2": -0.64, "optB88-vdW": -0.88, "HSE06-D3(BJ)": -0.8}, {"member": "amorphous SiO₂ with 4.1 OH per nm²", "r²SCAN+rVV10": -1.97, "rev-vdW-DF2": -1.84, "optB88-vdW": -2.22, "HSE06-D3(BJ)": -2.06, "ωB97M-V": -1.96}, {"member": "amorphous Si₃N₄ with 4.3 NH₂ and 4.3 NH per nm²", "note": "Its cell is the wider one. The search for poses also met a reacted state at about -1.5 eV in r²SCAN+rVV10, below the bound molecule and every product on the surface that is given. No path to it is given, so the molecule may be held more firmly than these values and rates suggest.", "r²SCAN+rVV10": -1.2, "rev-vdW-DF2": -1.05, "optB88-vdW": -1.39, "HSE06-D3(BJ)": -1.3, "ωB97M-V": -1.31}, {"member": "bare Cu(111)", "note": "Its cell is the wider one. The lowest pose, at -2.20 eV in r²SCAN+rVV10, has one of the molecule's own bonds open. It isn't taken as the bound molecule, as a reaction's path opens such a bond on its way. That can be easy, and a molecule that settles in that pose is held more firmly, and may face higher barriers, than is given.", "r²SCAN+rVV10": -2.16, "rev-vdW-DF2": -1.36, "optB88-vdW": -1.63}, {"member": "bare Ru(0001)", "note": "Its cell is the wider one. The bound molecule has a bond far longer than in the gas (Ni–N, by 115%), so it's only loosely called whole. Its binding, and the barriers that count from it, are those of a molecule that has already opened or partly come apart.", "r²SCAN+rVV10": -3.47, "rev-vdW-DF2": -2.78, "optB88-vdW": -2.86}, {"member": "bare TiN(100)", "note": "Its cell is the wider one. The bound molecule has a bond far longer than in the gas (Ni–N, by 83%), so it's only loosely called whole. Its binding, and the barriers that count from it, are those of a molecule that has already opened or partly come apart.", "r²SCAN+rVV10": -2.85, "rev-vdW-DF2": -2.57, "optB88-vdW": -2.93}, {"member": "methylated amorphous SiO₂ (a model of SiOCH), with 2.8 Si–CH₃ and 1.4 OH per nm²", "r²SCAN+rVV10": -1.31, "rev-vdW-DF2": -1.2, "optB88-vdW": -1.56, "HSE06-D3(BJ)": -1.45, "ωB97M-V": -1.37}], "agreement": {"margin": 0.03, "all methods": {"on_each_member's_sign": {"agree": 7, "disagree": 0}, "on_each_pair's_order": {"agree": 19, "disagree": 2}}, "rev-vdW-DF2 against r²SCAN+rVV10": {"on_each_member's_sign": {"agree": 7, "disagree": 0}, "on_each_pair's_order": {"agree": 20, "disagree": 1}, "mean_difference": 0.31, "mean_absolute_difference_as_percent_of_the_mean_size": 15.9, "mean_absolute_difference_in_changes_between_members_as_percent_of_their_mean_size": 29.2}, "optB88-vdW against r²SCAN+rVV10": {"on_each_member's_sign": {"agree": 7, "disagree": 0}, "on_each_pair's_order": {"agree": 19, "disagree": 2}, "mean_difference": 0.02, "mean_absolute_difference_as_percent_of_the_mean_size": 15.7, "mean_absolute_difference_in_changes_between_members_as_percent_of_their_mean_size": 34.0}, "HSE06-D3(BJ) against r²SCAN+rVV10": {"on_each_member's_sign": {"agree": 4, "disagree": 0}, "on_each_pair's_order": {"agree": 6, "disagree": 0}, "mean_difference": -0.12, "mean_absolute_difference_as_percent_of_the_mean_size": 9.4, "mean_absolute_difference_in_changes_between_members_as_percent_of_their_mean_size": 5.4}, "ωB97M-V against r²SCAN+rVV10": {"on_each_member's_sign": {"agree": 3, "disagree": 0}, "on_each_pair's_order": {"agree": 3, "disagree": 0}, "mean_difference": -0.0533, "mean_absolute_difference_as_percent_of_the_mean_size": 4.0, "mean_absolute_difference_in_changes_between_members_as_percent_of_their_mean_size": 15.6}}}, {"quantity": "the energy of the fastest reaction's top, from the reactants, in eV", "methods_and_checks": ["Plane-wave PAW DFT on slabs in the DFT code. Learned potentials proposed the structures, r²SCAN+rVV10 converged them, and any other method is a single point on those. Energies have no zero-point terms. The fastest of the searched reactions is taken for each member, by transition-state theory at 250 °C and 10 Pa, so its sort can change along the series. No rate can exceed the gas's collisions with a site. A star marks what is bound to the surface, and an amorphous face is one small patch, whose sites may not be typical. A product can fall back until its by-product leaves, or until a further step uses it up, which is assumed to take a second. An H atom that splits off an arriving molecule on a metal is assumed not to return. This method's transition states missed our check against measurements: r²SCAN+rVV10 put 18 of 19, mostly of small molecules on silicon and metals, lower against the gas than experiments do, and was off by 0.38 eV on average (76% of their mean size, or 3.7 decades in a rate at 250 °C), and rev-vdW-DF2 by 0.30 eV (59%). A second check judged r²SCAN+rVV10's mean errors by pass marks that we fixed beforehand. Its measurements are mostly of small molecules, and its desorptions mostly of weakly bound ones, near 200 K. The 55 free-energy barriers to desorption from metals were 22% off, mostly too high, which passes, but is no better than guessing one value for all (rev-vdW-DF2 was 30% off, mostly too low, and misses). Without Au and Ag r²SCAN+rVV10's error is 32%, which would miss. The 31 on bare oxides and graphite were 18% off, which passes (rev-vdW-DF2 was 29% off, and misses). The 20 prefactors of desorption were 1.5 decades off, mostly too high, which only just passes, but is no better than guessing one value for all. The 16 free-energy barriers to a first reaction on metals were 26% off, mostly too low, which misses (rev-vdW-DF2 was 26% off, mostly too low, and misses). The 14 free-energy barriers to a layer's decomposition on metals were 51% off, mostly too high, which misses, and is no better than guessing one value for all (rev-vdW-DF2 was 50% off, and misses). The worst was four times too high, in a perfect layer that left its fragments no free site, and 3 more layers gave no value. The 10 chances that a precursor reacts at a collision were 4.2 decades off, too high in 8, which misses, and is no better than guessing one value for all (rev-vdW-DF2 was 4.0 decades off, too high in 8, and misses). About half of those references are our estimates from the dose that saturates a face, whereas the calculation is for its best site. The 12 chances that H₂ or CH₄ reacts at a collision with a metal were 1.6 decades off, too high in 12, which passes (rev-vdW-DF2 was 1.0 decades off, too high in 10, and passes). The 43 full layers' densities were 27% off, which misses. On metals the outcome was right for 42 of 43 molecules that react on heating, and 18 of 27 that leave whole, which misses. Another 5 of its slowest cases hadn't ended. No rate was checked for a precursor of Mo, Ru or Hf, on a native oxide, or for any precursor on a layer. These are calculated steps on ideal slabs, and no forecast of whether or where a film grows, even where the methods agree. A rule that we built on such steps called 22 of 50 published cases of selective deposition rightly (44%), where always saying “no selectivity” gets 25."], "members": [{"member": "Si(100)-(2×1), with one H on each dimer atom", "note": "Si–H* + Ni(dmap)₂ → Si–Ni(dmap)* + Hdmap. The total spin changes on its way, and that crossing wasn't calculated. In r²SCAN+rVV10 its products lie 0.59 eV above that top, which can matter more to its rate. Its cell is the wider one. Our H-terminated Si(100) is taken to keep all its H, but a dimer's loss of H₂ costs only 2.2 eV on average in r²SCAN+rVV10. So a hot face has some bare dimers, whose reactions are left out, and can outweigh those that are given.", "r²SCAN+rVV10": 0.13, "rev-vdW-DF2": 0.21, "optB88-vdW": 0.01, "HSE06-D3(BJ)": -0.16}, {"member": "amorphous SiO₂ with 4.1 OH per nm²", "note": "O–H* + Ni(dmap)₂ → O–Ni(dmap)* + Hdmap. The total spin changes on its way, and that crossing wasn't calculated. Its top has no imaginary vibration among the atoms that were moved, so it's very flat, or needs more of the face to move. In r²SCAN+rVV10 its products lie 1.22 eV above that top, which can matter more to its rate.", "r²SCAN+rVV10": -1.51, "rev-vdW-DF2": -1.31, "optB88-vdW": -1.69, "HSE06-D3(BJ)": -1.81, "ωB97M-V": -1.63}, {"member": "amorphous Si₃N₄ with 4.3 NH₂ and 4.3 NH per nm²", "note": "N–H* + Ni(dmap)₂ → N–Ni(dmap)* + Hdmap. Its rate, and any one energy for its whole equation, let the by-product leave as the product takes its settled form, which has more bonds to the face. No barrier to that was searched for, so the rate is an upper limit. In r²SCAN+rVV10 its products lie 0.62 eV above that top, which can matter more to its rate. Its cell is the wider one. The search for poses also met a reacted state at about -1.5 eV in r²SCAN+rVV10, below the bound molecule and every product on the surface that is given. No path to it is given, so the molecule may be held more firmly than these values and rates suggest.", "r²SCAN+rVV10": 0.0, "rev-vdW-DF2": 0.14, "optB88-vdW": -0.21, "HSE06-D3(BJ)": -0.25, "ωB97M-V": -0.22}, {"member": "bare Cu(111)", "note": "Ni(dmap)₂ → C₁₀H₂₃N₂NiO₂* + H*, by C–H scission. Its cell is the wider one. The lowest pose, at -2.20 eV in r²SCAN+rVV10, has one of the molecule's own bonds open. It isn't taken as the bound molecule, as a reaction's path opens such a bond on its way. That can be easy, and a molecule that settles in that pose is held more firmly, and may face higher barriers, than is given.", "rev-vdW-DF2": -0.64, "optB88-vdW": -0.83}, {"member": "bare Ru(0001)", "note": "Ni(dmap)₂ → C₁₀H₂₃N₂NiO₂* + H*, by C–H scission. Its cell is the wider one. The bound molecule has a bond far longer than in the gas (Ni–N, by 115%), so it's only loosely called whole. Its binding, and the barriers that count from it, are those of a molecule that has already opened or partly come apart.", "r²SCAN+rVV10": -2.98, "rev-vdW-DF2": -2.32, "optB88-vdW": -2.29}, {"member": "bare TiN(100)", "note": "Ni(dmap)₂ → NiC₅H₁₂NO* + C₅H₁₂NO*. A path with no barrier was found. Its path starts from a shallow minimum 1.70 eV above the bound molecule in r²SCAN+rVV10, so a molecule that has settled needs at least that much. Its cell is the wider one. The bound molecule has a bond far longer than in the gas (Ni–N, by 83%), so it's only loosely called whole. Its binding, and the barriers that count from it, are those of a molecule that has already opened or partly come apart."}, {"member": "methylated amorphous SiO₂ (a model of SiOCH), with 2.8 Si–CH₃ and 1.4 OH per nm²", "note": "O–H* + Ni(dmap)₂ → O–Ni(dmap)* + Hdmap. Another proposed path, which might be lower, came to nothing in DFT. The total spin changes on its way, and that crossing wasn't calculated. In r²SCAN+rVV10 its products lie 1.11 eV above that top, which can matter more to its rate.", "r²SCAN+rVV10": -0.89, "rev-vdW-DF2": -0.34, "optB88-vdW": -0.76, "HSE06-D3(BJ)": -1.2, "ωB97M-V": -1.06}]}, {"quantity": "the fastest reaction's barrier from the bound molecule, in eV", "methods_and_checks": ["Plane-wave PAW DFT on slabs in the DFT code. Learned potentials proposed the structures, r²SCAN+rVV10 converged them, and any other method is a single point on those. Energies have no zero-point terms. The fastest of the searched reactions is taken for each member, by transition-state theory at 250 °C and 10 Pa, so its sort can change along the series. No rate can exceed the gas's collisions with a site. A star marks what is bound to the surface, and an amorphous face is one small patch, whose sites may not be typical. A product can fall back until its by-product leaves, or until a further step uses it up, which is assumed to take a second. An H atom that splits off an arriving molecule on a metal is assumed not to return. This method's transition states missed our check against measurements: r²SCAN+rVV10 put 18 of 19, mostly of small molecules on silicon and metals, lower against the gas than experiments do, and was off by 0.38 eV on average (76% of their mean size, or 3.7 decades in a rate at 250 °C), and rev-vdW-DF2 by 0.30 eV (59%). A second check judged r²SCAN+rVV10's mean errors by pass marks that we fixed beforehand. Its measurements are mostly of small molecules, and its desorptions mostly of weakly bound ones, near 200 K. The 55 free-energy barriers to desorption from metals were 22% off, mostly too high, which passes, but is no better than guessing one value for all (rev-vdW-DF2 was 30% off, mostly too low, and misses). Without Au and Ag r²SCAN+rVV10's error is 32%, which would miss. The 31 on bare oxides and graphite were 18% off, which passes (rev-vdW-DF2 was 29% off, and misses). The 20 prefactors of desorption were 1.5 decades off, mostly too high, which only just passes, but is no better than guessing one value for all. The 16 free-energy barriers to a first reaction on metals were 26% off, mostly too low, which misses (rev-vdW-DF2 was 26% off, mostly too low, and misses). The 14 free-energy barriers to a layer's decomposition on metals were 51% off, mostly too high, which misses, and is no better than guessing one value for all (rev-vdW-DF2 was 50% off, and misses). The worst was four times too high, in a perfect layer that left its fragments no free site, and 3 more layers gave no value. The 10 chances that a precursor reacts at a collision were 4.2 decades off, too high in 8, which misses, and is no better than guessing one value for all (rev-vdW-DF2 was 4.0 decades off, too high in 8, and misses). About half of those references are our estimates from the dose that saturates a face, whereas the calculation is for its best site. The 12 chances that H₂ or CH₄ reacts at a collision with a metal were 1.6 decades off, too high in 12, which passes (rev-vdW-DF2 was 1.0 decades off, too high in 10, and passes). The 43 full layers' densities were 27% off, which misses. On metals the outcome was right for 42 of 43 molecules that react on heating, and 18 of 27 that leave whole, which misses. Another 5 of its slowest cases hadn't ended. No rate was checked for a precursor of Mo, Ru or Hf, on a native oxide, or for any precursor on a layer. These are calculated steps on ideal slabs, and no forecast of whether or where a film grows, even where the methods agree. A rule that we built on such steps called 22 of 50 published cases of selective deposition rightly (44%), where always saying “no selectivity” gets 25."], "members": [{"member": "Si(100)-(2×1), with one H on each dimer atom", "note": "Si–H* + Ni(dmap)₂ → Si–Ni(dmap)* + Hdmap. The total spin changes on its way, and that crossing wasn't calculated. In r²SCAN+rVV10 its products lie 0.59 eV above that top, which can matter more to its rate. Its cell is the wider one. Our H-terminated Si(100) is taken to keep all its H, but a dimer's loss of H₂ costs only 2.2 eV on average in r²SCAN+rVV10. So a hot face has some bare dimers, whose reactions are left out, and can outweigh those that are given.", "r²SCAN+rVV10": 0.77, "rev-vdW-DF2": 0.85, "optB88-vdW": 0.89, "HSE06-D3(BJ)": 0.64}, {"member": "amorphous SiO₂ with 4.1 OH per nm²", "note": "O–H* + Ni(dmap)₂ → O–Ni(dmap)* + Hdmap. The total spin changes on its way, and that crossing wasn't calculated. Its top has no imaginary vibration among the atoms that were moved, so it's very flat, or needs more of the face to move. In r²SCAN+rVV10 its products lie 1.22 eV above that top, which can matter more to its rate.", "r²SCAN+rVV10": 0.46, "rev-vdW-DF2": 0.53, "optB88-vdW": 0.52, "HSE06-D3(BJ)": 0.25, "ωB97M-V": 0.33}, {"member": "amorphous Si₃N₄ with 4.3 NH₂ and 4.3 NH per nm²", "note": "N–H* + Ni(dmap)₂ → N–Ni(dmap)* + Hdmap. Its rate, and any one energy for its whole equation, let the by-product leave as the product takes its settled form, which has more bonds to the face. No barrier to that was searched for, so the rate is an upper limit. In r²SCAN+rVV10 its products lie 0.62 eV above that top, which can matter more to its rate. Its cell is the wider one. The search for poses also met a reacted state at about -1.5 eV in r²SCAN+rVV10, below the bound molecule and every product on the surface that is given. No path to it is given, so the molecule may be held more firmly than these values and rates suggest.", "r²SCAN+rVV10": 1.19, "rev-vdW-DF2": 1.18, "optB88-vdW": 1.18, "HSE06-D3(BJ)": 1.05, "ωB97M-V": 1.1}, {"member": "bare Cu(111)", "note": "Ni(dmap)₂ → C₁₀H₂₃N₂NiO₂* + H*, by C–H scission. Its cell is the wider one. The lowest pose, at -2.20 eV in r²SCAN+rVV10, has one of the molecule's own bonds open. It isn't taken as the bound molecule, as a reaction's path opens such a bond on its way. That can be easy, and a molecule that settles in that pose is held more firmly, and may face higher barriers, than is given.", "rev-vdW-DF2": 0.72, "optB88-vdW": 0.8}, {"member": "bare Ru(0001)", "note": "Ni(dmap)₂ → C₁₀H₂₃N₂NiO₂* + H*, by C–H scission. Its cell is the wider one. The bound molecule has a bond far longer than in the gas (Ni–N, by 115%), so it's only loosely called whole. Its binding, and the barriers that count from it, are those of a molecule that has already opened or partly come apart.", "r²SCAN+rVV10": 0.5, "rev-vdW-DF2": 0.46, "optB88-vdW": 0.57}, {"member": "methylated amorphous SiO₂ (a model of SiOCH), with 2.8 Si–CH₃ and 1.4 OH per nm²", "note": "O–H* + Ni(dmap)₂ → O–Ni(dmap)* + Hdmap. Another proposed path, which might be lower, came to nothing in DFT. The total spin changes on its way, and that crossing wasn't calculated. In r²SCAN+rVV10 its products lie 1.11 eV above that top, which can matter more to its rate.", "r²SCAN+rVV10": 0.42, "rev-vdW-DF2": 0.87, "optB88-vdW": 0.8, "HSE06-D3(BJ)": 0.25, "ωB97M-V": 0.31}]}, {"quantity": "the fastest reaction's effective free-energy barrier G at 250 °C and 10 Pa, in eV, such that its rate for a site is (kT/h) exp(−G/kT)", "methods_and_checks": ["Plane-wave PAW DFT on slabs in the DFT code. Learned potentials proposed the structures, r²SCAN+rVV10 converged them, and any other method is a single point on those. Energies have no zero-point terms. The fastest of the searched reactions is taken for each member, by transition-state theory at 250 °C and 10 Pa, so its sort can change along the series. No rate can exceed the gas's collisions with a site. A star marks what is bound to the surface, and an amorphous face is one small patch, whose sites may not be typical. A product can fall back until its by-product leaves, or until a further step uses it up, which is assumed to take a second. An H atom that splits off an arriving molecule on a metal is assumed not to return. This method's transition states missed our check against measurements: r²SCAN+rVV10 put 18 of 19, mostly of small molecules on silicon and metals, lower against the gas than experiments do, and was off by 0.38 eV on average (76% of their mean size, or 3.7 decades in a rate at 250 °C), and rev-vdW-DF2 by 0.30 eV (59%). A second check judged r²SCAN+rVV10's mean errors by pass marks that we fixed beforehand. Its measurements are mostly of small molecules, and its desorptions mostly of weakly bound ones, near 200 K. The 55 free-energy barriers to desorption from metals were 22% off, mostly too high, which passes, but is no better than guessing one value for all (rev-vdW-DF2 was 30% off, mostly too low, and misses). Without Au and Ag r²SCAN+rVV10's error is 32%, which would miss. The 31 on bare oxides and graphite were 18% off, which passes (rev-vdW-DF2 was 29% off, and misses). The 20 prefactors of desorption were 1.5 decades off, mostly too high, which only just passes, but is no better than guessing one value for all. The 16 free-energy barriers to a first reaction on metals were 26% off, mostly too low, which misses (rev-vdW-DF2 was 26% off, mostly too low, and misses). The 14 free-energy barriers to a layer's decomposition on metals were 51% off, mostly too high, which misses, and is no better than guessing one value for all (rev-vdW-DF2 was 50% off, and misses). The worst was four times too high, in a perfect layer that left its fragments no free site, and 3 more layers gave no value. The 10 chances that a precursor reacts at a collision were 4.2 decades off, too high in 8, which misses, and is no better than guessing one value for all (rev-vdW-DF2 was 4.0 decades off, too high in 8, and misses). About half of those references are our estimates from the dose that saturates a face, whereas the calculation is for its best site. The 12 chances that H₂ or CH₄ reacts at a collision with a metal were 1.6 decades off, too high in 12, which passes (rev-vdW-DF2 was 1.0 decades off, too high in 10, and passes). The 43 full layers' densities were 27% off, which misses. On metals the outcome was right for 42 of 43 molecules that react on heating, and 18 of 27 that leave whole, which misses. Another 5 of its slowest cases hadn't ended. No rate was checked for a precursor of Mo, Ru or Hf, on a native oxide, or for any precursor on a layer. These are calculated steps on ideal slabs, and no forecast of whether or where a film grows, even where the methods agree. A rule that we built on such steps called 22 of 50 published cases of selective deposition rightly (44%), where always saying “no selectivity” gets 25."], "members": [{"member": "Si(100)-(2×1), with one H on each dimer atom", "note": "Si–H* + Ni(dmap)₂ → Si–Ni(dmap)* + Hdmap. The total spin changes on its way, and that crossing wasn't calculated. In r²SCAN+rVV10 its products lie 0.59 eV above that top, which can matter more to its rate. In r²SCAN+rVV10 that rate is 10^-4.4 s⁻¹. Its cell is the wider one. Our H-terminated Si(100) is taken to keep all its H, but a dimer's loss of H₂ costs only 2.2 eV on average in r²SCAN+rVV10. So a hot face has some bare dimers, whose reactions are left out, and can outweigh those that are given.", "r²SCAN+rVV10": 1.81, "rev-vdW-DF2": 1.9, "optB88-vdW": 1.7, "HSE06-D3(BJ)": 1.53}, {"member": "amorphous SiO₂ with 4.1 OH per nm²", "note": "O–H* + Ni(dmap)₂ → O–Ni(dmap)* + Hdmap. The total spin changes on its way, and that crossing wasn't calculated. Its top has no imaginary vibration among the atoms that were moved, so it's very flat, or needs more of the face to move. In r²SCAN+rVV10 its products lie 1.22 eV above that top, which can matter more to its rate. In r²SCAN+rVV10 that rate is 10^4.0 s⁻¹.", "r²SCAN+rVV10": 0.94, "rev-vdW-DF2": 1.08, "optB88-vdW": 1.26, "HSE06-D3(BJ)": 0.92, "ωB97M-V": 0.92}, {"member": "amorphous Si₃N₄ with 4.3 NH₂ and 4.3 NH per nm²", "note": "N–H* + Ni(dmap)₂ → N–Ni(dmap)* + Hdmap. Its rate, and any one energy for its whole equation, let the by-product leave as the product takes its settled form, which has more bonds to the face. No barrier to that was searched for, so the rate is an upper limit. In r²SCAN+rVV10 its products lie 0.62 eV above that top, which can matter more to its rate. In r²SCAN+rVV10 that rate is 10^-1.6 s⁻¹. Its cell is the wider one. The search for poses also met a reacted state at about -1.5 eV in r²SCAN+rVV10, below the bound molecule and every product on the surface that is given. No path to it is given, so the molecule may be held more firmly than these values and rates suggest.", "r²SCAN+rVV10": 1.52, "rev-vdW-DF2": 1.68, "optB88-vdW": 1.37, "HSE06-D3(BJ)": 1.31, "ωB97M-V": 1.38}, {"member": "bare Cu(111)", "note": "Ni(dmap)₂ → C₁₀H₂₃N₂NiO₂* + H*, by C–H scission. In r²SCAN+rVV10 that rate is 10^4.1 s⁻¹. By r²SCAN+rVV10 at 250 °C its H could return within a second, so its rate holds only if that H is carried off. Even unreacted, the molecule stays bound for over a second. Its cell is the wider one. The lowest pose, at -2.20 eV in r²SCAN+rVV10, has one of the molecule's own bonds open. It isn't taken as the bound molecule, as a reaction's path opens such a bond on its way. That can be easy, and a molecule that settles in that pose is held more firmly, and may face higher barriers, than is given.", "r²SCAN+rVV10": 0.93, "rev-vdW-DF2": 0.92, "optB88-vdW": 0.92}, {"member": "bare Ru(0001)", "note": "Ni(dmap)₂ → C₁₀H₂₃N₂NiO₂* + H*, by C–H scission. In r²SCAN+rVV10 that rate is 10^4.2 s⁻¹. Even unreacted, the molecule stays bound for over a second. Its cell is the wider one. The bound molecule has a bond far longer than in the gas (Ni–N, by 115%), so it's only loosely called whole. Its binding, and the barriers that count from it, are those of a molecule that has already opened or partly come apart.", "r²SCAN+rVV10": 0.92, "rev-vdW-DF2": 0.92, "optB88-vdW": 0.92}, {"member": "bare TiN(100)", "note": "Ni(dmap)₂ → NiC₅H₁₂NO* + C₅H₁₂NO*. A path with no barrier was found. Its path starts from a shallow minimum 1.70 eV above the bound molecule in r²SCAN+rVV10, so a molecule that has settled needs at least that much. In r²SCAN+rVV10 that rate is 10^4.2 s⁻¹. Even unreacted, the molecule stays bound for over a second. Its cell is the wider one. The bound molecule has a bond far longer than in the gas (Ni–N, by 83%), so it's only loosely called whole. Its binding, and the barriers that count from it, are those of a molecule that has already opened or partly come apart.", "r²SCAN+rVV10": 0.92, "rev-vdW-DF2": 0.92, "optB88-vdW": 0.92}, {"member": "methylated amorphous SiO₂ (a model of SiOCH), with 2.8 Si–CH₃ and 1.4 OH per nm²", "note": "O–H* + Ni(dmap)₂ → O–Ni(dmap)* + Hdmap. Another proposed path, which might be lower, came to nothing in DFT. The total spin changes on its way, and that crossing wasn't calculated. In r²SCAN+rVV10 its products lie 1.11 eV above that top, which can matter more to its rate. In r²SCAN+rVV10 that rate is 10^3.6 s⁻¹.", "r²SCAN+rVV10": 0.98, "rev-vdW-DF2": 1.29, "optB88-vdW": 1.08, "HSE06-D3(BJ)": 0.92, "ωB97M-V": 0.92}], "agreement": {"margin": 0.05, "all methods": {"on_each_member's_sign": {"agree": 7, "disagree": 0}, "on_each_pair's_order": {"agree": 13, "disagree": 1, "too_close_to_tell": 7}}, "rev-vdW-DF2 against r²SCAN+rVV10": {"on_each_member's_sign": {"agree": 7, "disagree": 0}, "on_each_pair's_order": {"agree": 13, "disagree": 0, "too_close_to_tell": 8}, "mean_difference": 0.0986, "mean_absolute_difference_as_percent_of_the_mean_size": 8.9, "mean_absolute_difference_in_changes_between_members_as_percent_of_their_mean_size": 36.2}, "optB88-vdW against r²SCAN+rVV10": {"on_each_member's_sign": {"agree": 7, "disagree": 0}, "on_each_pair's_order": {"agree": 13, "disagree": 0, "too_close_to_tell": 8}, "mean_difference": 0.0214, "mean_absolute_difference_as_percent_of_the_mean_size": 8.6, "mean_absolute_difference_in_changes_between_members_as_percent_of_their_mean_size": 46.9}, "HSE06-D3(BJ) against r²SCAN+rVV10": {"on_each_member's_sign": {"agree": 4, "disagree": 0}, "on_each_pair's_order": {"agree": 5, "disagree": 0, "too_close_to_tell": 1}, "mean_difference": -0.142, "mean_absolute_difference_as_percent_of_the_mean_size": 10.9, "mean_absolute_difference_in_changes_between_members_as_percent_of_their_mean_size": 29.5}, "ωB97M-V against r²SCAN+rVV10": {"on_each_member's_sign": {"agree": 3, "disagree": 0}, "on_each_pair's_order": {"agree": 2, "disagree": 0, "too_close_to_tell": 1}, "mean_difference": -0.0733, "mean_absolute_difference_as_percent_of_the_mean_size": 6.4, "mean_absolute_difference_in_changes_between_members_as_percent_of_their_mean_size": 20.7}}}]}